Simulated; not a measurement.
{"fragment": "CH3C(CH2)NH2", "formula": "C3H7N", "face": "NiSi(111)", "about": "Part of a network of reactions for the thermal atomic layer deposition of NiSi on itself. The slab was cut from the crystal at rev-vdW-DF2's lattice (a = 5.156, b = 3.364, c = 5.600 Å), and is 8.2 Å thick, with its lowest 57% of atoms held and Ni and Si outermost. In rev-vdW-DF2 it had the lowest surface energy, by only 1 to 3%, of 39 endings of 9 low-index faces that aren't polar, each in its smallest cell, at chemical potentials midway between those of the film's equilibria with its two neighbouring solids. In rev-vdW-DF2's tests of this slab with Cl, CO and an adatom, a finer k-mesh than the energies' moved an energy of adsorption by up to 0.01 eV (0.8%), a wider cell (where the site was the same) by 0.009 eV (0.7%), and more held layers by 0.03 eV (2.3%), where the percentages are of those energies' mean size.", "method": "Plane-wave PAW DFT. rev-vdW-DF2 made the structures and vibrations, from starts that learned potentials proposed, and r²SCAN+rVV10, optB88-vdW and RPBE are single points on those structures. optB88-vdW is close kin to rev-vdW-DF2, so their agreement shows little, and RPBE has no dispersion, so it binds large fragments too weakly. A star marks what is adsorbed. Each fragment is alone in its cell on a clean face, where a film that grows is crowded and rough. Energies are electronic, with no zero-point energy unless they say so. The slab is Ni42Si48, with its lowest 51 atoms held, in a cell of 1.16 nm² by 25 Å, with a dipole correction. Its k-mesh is 2×2 shifted for structures and 3×3 shifted for energies, which are extrapolated from a Gaussian smearing of 0.2 eV. Each energy had a search for lower electronic states. rev-vdW-DF2's also tested for a magnet, and the other methods have spin only where it found one. Free molecules and solids were relaxed in rev-vdW-DF2 too, in cells and meshes of their own, and each method has one cutoff for them and the slab. Atoms count as bonded within 1.22 times the sum of their covalent radii plus 0.1 Å, and hollows of different stacking aren't told apart. Wavenumbers are with the slab held still, so by the reduced mass the stretch of a bond to one of its atoms is too low, by up to about half where that atom is much the lighter.", "search": "The learned potential PET-MAD relaxed 112 starts, which were made by docking it at random sites. It then tried 64 changes to the lowest. Another learned potential relaxed 144 more starts. DFT relaxed 2 of the proposed structures.", "known_errors": ["Against 9 binding energies of H, O and small molecules on Ru, Rh and Ir, derived from measurements, the mean absolute error was 0.33 eV (29% of the mean size) in rev-vdW-DF2, 0.49 (43%) in r²SCAN+rVV10, 0.33 (29%) in optB88-vdW and 0.29 (25%) in RPBE. In rev-vdW-DF2, all of them were too strong. RPBE's error is mostly that of NH₃ and two alkanes, which it binds too weakly or not at all. In rev-vdW-DF2, 7 differences between them of over 0.2 eV (0.61 on average) were 25% off, and 100% had the right sign. So rev-vdW-DF2 missed our pass mark (0.2 eV and 25%, with differences under 50% off and 85% right in sign). Trends between faces are barely tested. No measured case had a halogen, a precursor or a large ligand, or was on Mo or a compound.", "A random 75 early fragments were searched again, about three times as hard and from another seed. In rev-vdW-DF2 that found a state over 0.1 eV lower (3% of a mean formation energy) in 6 of them, by at most 0.8 eV. The larger ones among them had had about 50 to 65 starts on PET-MAD, where later ones have 112."], "adsorption_energy_eV": {"reaction": "CH3C(CH2)NH2(g) → CH3C(CH2)NH2*", "rev-vdW-DF2": -2.31, "r²SCAN+rVV10": -2.68, "optB88-vdW": -2.27, "RPBE": -1.18, "range": "1.50 eV, 71% of their mean size (0.41 eV without RPBE)", "signs": "agree"}, "formation_energy_eV": {"reaction": "3 CH4(g) + NH3(g) → CH3C(CH2)NH2* + 4 H2(g)", "rev-vdW-DF2": 0.93, "r²SCAN+rVV10": 0.96, "optB88-vdW": 0.94, "RPBE": 2.46, "range": "1.53 eV, 116% of their mean size (0.03 eV without RPBE)", "signs": "agree"}, "desorption": {"about": "Whole, by detailed balance with an ideal gas, assuming that every collision sticks with no barrier, on 15 sites a nm². It may react sooner. The adsorbate's atoms vibrate harmonically on a rigid slab, with imaginary modes and those under 50 cm⁻¹ raised to that, which understates the entropy of what is loosely bound.", "°C": [200, 300, 400], "rev-vdW-DF2_zero_point_change_on_adsorbing_eV": 0.08, "free_energy_of_adsorption_at_10_Pa_eV": {"rev-vdW-DF2": [-0.8, -0.5, -0.19], "r²SCAN+rVV10": [-1.17, -0.87, -0.56], "optB88-vdW": [-0.77, -0.46, -0.16], "RPBE": [0.33, 0.63, 0.94]}, "log10_rate_constant_per_s": {"rev-vdW-DF2": [-4.5, -0.4, 2.5], "r²SCAN+rVV10": [-8.5, -3.6, -0.2], "optB88-vdW": [-4.1, -0.1, 2.8], "RPBE": [7.5, 9.5, 11.0], "range": [16.0, 13.1, 11.2], "range_without_RPBE": [4.4, 3.5, 3.0]}}, "in_rev-vdW-DF2": {"bonded": "C to 1 Si (×2); N to 1 Si", "bonds_to_the_slab_Å": {"C1–Si(s)": [1.93], "C4–Si(s)": [2.0], "N9–Si(s)": [1.97]}, "own_bonds_Å": {"C1–C4": 1.54, "C4–C5": 1.52, "C4–N9": 1.52}, "bader_charge_e": -1.25, "bader_charges_e": {"C1": -0.62, "C4": -0.25, "C5": 0.01, "N9": -1.2}, "work_function_eV": {"clean": 4.92, "with_it": 3.98}, "largest_move_of_a_slab_atom_Å": 0.4, "wavenumbers_cm-1": "149 163 175 251 265 333 354 445 529 612 682 701 791 901 998 1020 1041 1078 1149 1176 1227 1356 1379 1424 1432 1522 2897 2906 2968 2974 3008 3237 3313", "poses_and_their_eV_above_it_on_the_structures_mesh": [["C to 1 Si (×2); N to 1 Si", 0.0], ["C to 1 Si (×2); N to 1 Si", 0.14]], "structure_Å": "C1 0.00 0.00 1.69; H2 0.61 -0.48 2.48; H3 -0.19 1.04 2.02; C4 -1.35 -0.71 1.54; C5 -2.29 -0.42 2.70; H6 -2.52 0.65 2.74; H7 -3.25 -0.95 2.58; H8 -1.84 -0.71 3.67; N9 -1.12 -2.21 1.46; H10 -0.47 -2.53 2.19; H11 -2.02 -2.69 1.60; Si(s) 0.94 0.11 0.01; Si(s) -2.20 -0.32 -0.23; Si(s) -0.45 -2.75 -0.31"}, "run_times": ["a search for a fragment's poses with the learned potential PET-MAD (101 atoms): 523 s on 16 vCPUs (AMD EPYC).", "relaxations with a learned potential, and not DFT (101 atoms): 15 s on one shared H100.", "rev-vdW-DF2 relaxation of a slab, 3 runs (90 to 101 atoms): 40 to 240 s each on 16 vCPUs (AMD EPYC, Intel Xeon).", "rev-vdW-DF2 single point on a slab, with a search for lower electronic states, 3 runs (90 to 101 atoms): 27 to 258 s each on 16 vCPUs (AMD EPYC).", "r²SCAN+rVV10 single point on a slab, with a search for lower electronic states, 2 runs (90 to 101 atoms): 126 to 127 s each on 16 vCPUs (AMD EPYC).", "optB88-vdW single point on a slab, with a search for lower electronic states, 2 runs (90 to 101 atoms): 44 to 83 s each on 16 vCPUs (AMD EPYC, Intel Xeon).", "RPBE single point on a slab, with a search for lower electronic states, 2 runs (90 to 101 atoms): 29 to 62 s each on 16 vCPUs (AMD EPYC, Intel Xeon).", "rev-vdW-DF2 force constants of an adsorbate by finite differences in the DFT code, 2 runs (101 atoms): 422 to 641 s each on 16 vCPUs (AMD EPYC)."]}